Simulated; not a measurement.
{"property": "core-level binding energies and their shifts (XPS)", "surface": "bare Ir(111)", "species": "Zr(NEtMe)4 (tetrakis(ethylmethylamido)zirconium), adsorbed whole. Its Zr is bonded to 2 Ir of the surface; 2 of its N are each bonded to 1 Ir of the surface.", "structure_from": "r²SCAN+rVV10 in our DFT code relaxed it, after a search with a learned potential. It's the lowest structure found in which the adsorbate stays whole, and its reactions, which may lead lower, weren't searched for. In that functional it lies at -3.97 eV from the clean slab and the free adsorbate.", "series": ["Core levels after adsorption of compounds of Zr on bare Ir(111), changing the ligands", "Core levels after adsorption of Zr(NEtMe)4 on the close-packed faces of bare metals, changing the metal"], "slab": "The slab was cut from the bulk crystal, with 4 atomic layers. The lowest 2 are held at the bulk's places. Its pattern was then repeated in a wider cell. Here its cell has 100 Ir, Zr, 12 C, 4 N and 32 H in all, on 1.59 nm², which makes 0.63 of the added species per nm².", "definition": "A binding energy is the energy that takes one electron out of that atom's core shell, with the other electrons relaxed and the nuclei held, as in the main line of an X-ray photoelectron spectrum (XPS). It counts from the Fermi level. For a shift from a gas, the clean face's work function is added. A shift is this line less the other, so that a positive one is a higher binding energy. Its initial-state part is the change in the depth of the shell's Kohn–Sham level without a hole, and its final-state part is the rest, which is negative where the hole is better screened. Satellites, multiplets and vibrations are left out.", "method": "Plane-wave PAW DFT in VASP 6.6.1, in r²SCAN, RPBE and PBEsol, all on that one structure, with a cutoff of 450 eV, real-space projectors, Gaussian smearing of 0.15 eV, a shifted 3×3 mesh, and the Coulomb kernel cut off across the vacuum. The PAW files are Ir, Zr_sv, C, N_GW and H. Each energy is the difference of two self-consistent total energies, with and without the hole (ΔSCF). The hole is spherical and has no spin, and the rest of the core is frozen. The runs have no spin. The electron goes to the Fermi level. Our own classical correction, for a charge and its mirror image with the calculated dipole, takes out the repulsion of the hole's periodic images. Charges are Bader's, from critic2, and count the hole's own. They're only a rough guide to a shift, since a hole makes its atom's basin swell, and the border between two atoms of one element moves easily. So a species' gain of Bader electrons overstates what the hole draws from the slab, most of all where its atom is bonded to the surface. A bond here is a distance within about 0.4 Å of the sum of two covalent radii.", "scale": "The calculation gives only differences, so each functional is made to match one measured line of each element, which no shift depends on: Zr 3d5/2 at 178.8 eV from the Fermi level in zirconium (as given by the X-Ray Data Booklet); N 1s at 405.52 eV in NH3 gas (as given by Jana and Herbert, 2023); C 1s at 290.84 eV in CH4 gas (as given by Wang and Chong, 2025); Ir 4f7/2 at 60.8 eV from the Fermi level in iridium (as given by the X-Ray Data Booklet).", "known_errors": "Our lab check was on faces of metals, clean and with atoms or small molecules. r²SCAN missed 19 measured shifts of the substrate's own top atoms by 0.07 eV on average, or 20% of their mean size (RPBE by 0.06 eV and PBEsol by 0.06 eV), and by 0.1 at most, and had the right sign in 15 of the 15 of 0.2 eV or more. It missed 34 binding energies by 0.20 eV on average, or 0.05% (RPBE by 0.26 eV and PBEsol by 0.27 eV), and by 0.7 at most. In a change of those from one species or surface to another it missed by 0.29 eV, or 23% of the changes' mean size. That met our own marks. It had no case like this one, with such a species on this sort of substrate, so these values' errors may be larger. A transition metal's own line in a compound is less sure: r²SCAN missed 6 measured shifts of Ti, Cr, Fe and Co between gases by 0.45 eV on average, or 18% (HSE06 by 0.30 eV). The scale of Zr is set in a metallic crystal, and carries over to other materials less well. On such scales r²SCAN's binding energies of gases were off from measurements by -0.1 to +0.1 eV for Sn, -1.2 to -0.3 eV for Ti, -1.1 to -0.3 eV for Cr, +0.3 to +0.4 eV for Fe and +0.2 to +0.9 eV for Co (at most 0.3%), and no other element was tested. A distance between such a line and another element's has that error too, and shifts between like compounds should be surer. On the molecules by which we chose the PAW files, r²SCAN's shifts differed on average from those of all-electron PySCF, whose whole core relaxes, by 0.05 eV for Zr (2%; 4 molecules; 0.05 eV in the final-state part alone), 0.04 eV for N (1%; 8 molecules; 0.02 eV in the final-state part alone) and 0.05 eV for C (1%; 10 molecules; 0.03 eV in the final-state part alone). No all-electron calculation has tested the frozen core of Ir. In tests on Al, Cu or Ru, a line moved by 0.02 eV on average and 0.07 at most with the holes twice as far apart, at the same coverage (6 holes, in PBEsol); by 0.01 eV on average and 0.02 at most with a finer k-mesh (6 holes, in PBEsol); by 0.04 eV on average and 0.14 at most with a cutoff of 600 eV and exact projectors (6 holes, in r²SCAN). At the top of a tall species the holes' distance moved one by 0.11 eV. No thicker slab of a metal was tested. No shift of a surface species from a free molecule was checked against measurements, and such a one also has the error of the face's vacuum level. The lines are for this coverage, and include the field of the species in the other cells. In three PBEsol tests outside metals, a quarter of the coverage moved a line by 0.14 to 0.37 eV, or 14 to 27% of the species' change to the vacuum level. A line also depends on its structure: bonds 0.02 Å shorter moved one molecule's Hf 4f by 0.22 eV.", "substrate": {"about": "Its own lines are of a hole in a supercell of 64 atoms of the bulk crystal, at the slab's calculated lattice. The scales' crystals have lattices of their own, so even a pure metal's line can differ a little from the one that sets its scale.", "binding_energy_eV": {"Ir 4f7/2": {"r²SCAN": 60.81, "RPBE": 60.81, "PBEsol": 60.81}}, "clean_face's_work_function_eV": {"r²SCAN": 5.56, "RPBE": 5.35, "PBEsol": 5.64}, "work_function_with_the_species_in_r²SCAN_eV": 4.07}, "lines": [{"line": "Zr 3d5/2", "atom": "Zr1", "which_is": "Zr in Zr(NEtMe)4, bonded to 4 N, and to 2 Ir of the surface", "atoms_like_it_with_itself": 1, "bond_lengths_ang": {"N": [2.06, 2.08, 2.4, 2.42], "surface Ir": [2.87, 2.98]}, "height_over_the_clean_face's_outermost_heavy_atom_ang": 2.6, "binding_energy_eV": {"r²SCAN": 180.15, "RPBE": 180.04, "PBEsol": 179.91}, "shifts": [{"from": "free Zr(NEtMe)4's Zr bonded to 4 N", "eV": {"r²SCAN": 0.56, "RPBE": 0.44, "PBEsol": 0.68}, "initial-state_part_in_r²SCAN_eV": 2.62, "final-state_part_in_r²SCAN_eV": -2.06}], "in_r²SCAN": {"bader_charge_without_and_with_the_hole_e": [2.27, 2.06], "species'_gain_of_bader_electrons_with_the_hole": 0.87, "correction_for_the_hole's_images_already_included_eV": -0.01}}, {"line": "N 1s", "atom": "N2", "which_is": "N in Zr(NEtMe)4, bonded to 2 C and Zr, and to Ir of the surface", "atoms_like_it_with_itself": 2, "bond_lengths_ang": {"C": [1.47, 1.47], "Zr": [2.42], "surface Ir": [2.13]}, "height_over_the_clean_face's_outermost_heavy_atom_ang": 2.3, "binding_energy_eV": {"r²SCAN": 397.81, "RPBE": 397.88, "PBEsol": 398.04}, "shifts": [{"from": "free Zr(NEtMe)4's N bonded to 2 C and Zr", "eV": {"r²SCAN": 0.71, "RPBE": 0.63, "PBEsol": 0.84}, "initial-state_part_in_r²SCAN_eV": 3.05, "final-state_part_in_r²SCAN_eV": -2.34}], "in_r²SCAN": {"bader_charge_without_and_with_the_hole_e": [-1.13, -1.15], "species'_gain_of_bader_electrons_with_the_hole": 0.66, "range_of_the_like_atoms'_initial-state_shifts_from_this_one_eV": [0.0, 0.06], "correction_for_the_hole's_images_already_included_eV": -0.01}}, {"line": "C 1s", "atom": "C3", "which_is": "C in Zr(NEtMe)4, bonded to 2 H, N and C", "atoms_like_it_with_itself": 1, "bond_lengths_ang": {"H": [1.1, 1.1], "N": [1.46], "C": [1.52]}, "height_over_the_clean_face's_outermost_heavy_atom_ang": 3.4, "binding_energy_eV": {"r²SCAN": 284.69, "RPBE": 284.73, "PBEsol": 284.7}, "shifts": [{"from": "free Zr(NEtMe)4's C bonded to 2 H, N and C", "eV": {"r²SCAN": -0.5, "RPBE": -0.59, "PBEsol": -0.42}, "initial-state_part_in_r²SCAN_eV": 1.43, "final-state_part_in_r²SCAN_eV": -1.93}], "in_r²SCAN": {"bader_charge_without_and_with_the_hole_e": [0.35, -0.77], "species'_gain_of_bader_electrons_with_the_hole": 0.47, "correction_for_the_hole's_images_already_included_eV": -0.04}}, {"line": "C 1s", "atom": "C4", "which_is": "C in Zr(NEtMe)4, bonded to 2 H, N and C", "atoms_like_it_with_itself": 3, "bond_lengths_ang": {"H": [1.1, 1.12], "N": [1.47], "C": [1.52]}, "height_over_the_clean_face's_outermost_heavy_atom_ang": 2.7, "binding_energy_eV": {"r²SCAN": 284.64, "RPBE": 284.66, "PBEsol": 284.66}, "shifts": [{"from": "free Zr(NEtMe)4's C bonded to 2 H, N and C", "eV": {"r²SCAN": -0.58, "RPBE": -0.69, "PBEsol": -0.5}, "initial-state_part_in_r²SCAN_eV": 1.84, "final-state_part_in_r²SCAN_eV": -2.42}], "in_r²SCAN": {"bader_charge_without_and_with_the_hole_e": [0.32, -0.76], "species'_gain_of_bader_electrons_with_the_hole": 0.52, "range_of_the_like_atoms'_initial-state_shifts_from_this_one_eV": [-0.09, 0.07], "correction_for_the_hole's_images_already_included_eV": -0.02}}, {"line": "N 1s", "atom": "N5", "which_is": "N in Zr(NEtMe)4, bonded to 2 C and Zr", "atoms_like_it_with_itself": 2, "bond_lengths_ang": {"C": [1.46, 1.46], "Zr": [2.08]}, "height_over_the_clean_face's_outermost_heavy_atom_ang": 3.9, "binding_energy_eV": {"r²SCAN": 397.31, "RPBE": 397.37, "PBEsol": 397.51}, "shifts": [{"from": "free Zr(NEtMe)4's N bonded to 2 C and Zr", "eV": {"r²SCAN": 0.24, "RPBE": 0.14, "PBEsol": 0.33}, "initial-state_part_in_r²SCAN_eV": 1.93, "final-state_part_in_r²SCAN_eV": -1.69}], "in_r²SCAN": {"bader_charge_without_and_with_the_hole_e": [-1.26, -1.19], "species'_gain_of_bader_electrons_with_the_hole": 0.57, "correction_for_the_hole's_images_already_included_eV": -0.05}}, {"line": "C 1s", "atom": "C6", "which_is": "C in Zr(NEtMe)4, bonded to 3 H and N", "atoms_like_it_with_itself": 4, "bond_lengths_ang": {"H": [1.09, 1.1, 1.1], "N": [1.47]}, "height_over_the_clean_face's_outermost_heavy_atom_ang": 2.9, "binding_energy_eV": {"r²SCAN": 284.54, "RPBE": 284.56, "PBEsol": 284.51}, "shifts": [{"from": "free Zr(NEtMe)4's C bonded to 3 H and N (the mean of 4 such atoms, at 290.77 eV in r²SCAN, which lie from 290.72 to 290.89)", "eV": {"r²SCAN": -0.67, "RPBE": -0.77, "PBEsol": -0.59}, "initial-state_part_in_r²SCAN_eV": 1.42, "final-state_part_in_r²SCAN_eV": -2.09}], "in_r²SCAN": {"bader_charge_without_and_with_the_hole_e": [0.28, -0.79], "species'_gain_of_bader_electrons_with_the_hole": 0.51, "range_of_the_like_atoms'_initial-state_shifts_from_this_one_eV": [-0.24, 0.14], "correction_for_the_hole's_images_already_included_eV": -0.02}}, {"line": "C 1s", "atom": "C7", "which_is": "C in Zr(NEtMe)4, bonded to 3 H and C", "atoms_like_it_with_itself": 4, "bond_lengths_ang": {"H": [1.09, 1.09, 1.09], "C": [1.52]}, "height_over_the_clean_face's_outermost_heavy_atom_ang": 4.3, "doubt": "The hole draws much of an electron from the slab, although it lies over 4 Å above the surface. That state may be weak in a spectrum, whose main line would then lie higher.", "binding_energy_eV": {"r²SCAN": 284.58, "RPBE": 284.65, "PBEsol": 284.59}, "shifts": [{"from": "free Zr(NEtMe)4's C bonded to 3 H and C", "eV": {"r²SCAN": 0.06, "RPBE": -0.04, "PBEsol": 0.14}, "initial-state_part_in_r²SCAN_eV": 1.66, "final-state_part_in_r²SCAN_eV": -1.6}], "in_r²SCAN": {"bader_charge_without_and_with_the_hole_e": [-0.03, -1.1], "species'_gain_of_bader_electrons_with_the_hole": 0.51, "range_of_the_like_atoms'_initial-state_shifts_from_this_one_eV": [-0.34, 0.09], "correction_for_the_hole's_images_already_included_eV": -0.08}}, {"line": "Ir 4f7/2", "atom": "Ir8", "which_is": "surface Ir bonded to 9 Ir, and to Zr of the species", "atoms_like_it_with_itself": 2, "bond_lengths_ang": {"Ir": "2.68 to 2.77", "species Zr": [2.87]}, "height_over_the_clean_face's_outermost_heavy_atom_ang": 0.0, "binding_energy_eV": {"r²SCAN": 60.27, "RPBE": 60.28, "PBEsol": 60.29}, "shifts": [{"from": "the substrate's own line", "eV": {"r²SCAN": -0.54, "RPBE": -0.53, "PBEsol": -0.52}, "initial-state_part_in_r²SCAN_eV": -0.64, "final-state_part_in_r²SCAN_eV": 0.1}], "in_r²SCAN": {"bader_charge_without_and_with_the_hole_e": [-0.33, -0.45], "correction_for_the_hole's_images_already_included_eV": 0.0}}, {"line": "Ir 4f7/2", "atom": "Ir9", "which_is": "surface Ir bonded to 9 Ir, and to N of the species", "atoms_like_it_with_itself": 2, "bond_lengths_ang": {"Ir": "2.73 to 2.80", "species N": [2.13]}, "height_over_the_clean_face's_outermost_heavy_atom_ang": 0.2, "binding_energy_eV": {"r²SCAN": 60.69, "RPBE": 60.69, "PBEsol": 60.7}, "shifts": [{"from": "the substrate's own line", "eV": {"r²SCAN": -0.11, "RPBE": -0.12, "PBEsol": -0.11}, "initial-state_part_in_r²SCAN_eV": -0.24, "final-state_part_in_r²SCAN_eV": 0.13}], "in_r²SCAN": {"bader_charge_without_and_with_the_hole_e": [0.13, -0.03], "correction_for_the_hole's_images_already_included_eV": 0.0}}], "agreement_of_the_functionals": {"shifts_whose_sign_they_agree_on": 8, "shifts_whose_sign_they_disagree_on": 0, "other_shifts_within_0.1_eV_of_zero_in_one_or_more": 1, "their_mean_span": "0.16 eV, or 35% of the shifts' mean size"}, "clean_face's_top_atoms'_binding_energies_in_r²SCAN_eV": ["Ir bonded to 9 Ir, 0.0 Å deep: 60.34", "Ir bonded to 12 Ir, 2.2 Å deep: 60.96"], "structure": {"about": "In Å, with z along the outward normal. The atoms with lines are numbered, and the rest of the species and the slab's nearest atoms follow.", "cell_ang": [[13.555, 0.0, 0.0], [-6.777, 11.739, 0.0], [0.0, 0.0, 23.0]], "atoms": ["Zr1 0.00 0.00 0.00", "N2 2.11 -1.15 -0.29", "C3 -1.33 -2.71 0.82", "C4 -3.28 0.57 0.15", "N5 -0.76 -1.44 1.29", "C6 3.29 -0.46 0.27", "C7 2.33 -2.73 1.68", "Ir8 -0.61 -1.12 -2.57", "Ir9 -1.96 1.25 -2.43", "C -3.55 0.58 1.65", "N -2.04 1.23 -0.30", "C -2.03 2.60 0.23", "H -2.69 0.22 2.21", "H -3.82 1.57 2.01", "H -4.38 -0.09 1.86", "H -4.15 1.05 -0.35", "H -3.25 -0.47 -0.21", "H -1.13 3.12 -0.10", "H -2.92 3.16 -0.12", "H -2.05 2.58 1.32", "C 0.12 3.17 2.87", "C 0.32 1.72 2.42", "N 0.86 1.53 1.07", "C 1.95 2.45 0.81", "H -0.42 3.76 2.12", "H 1.07 3.66 3.05", "H -0.45 3.18 3.80", "H 0.98 1.24 3.16", "H -0.65 1.20 2.49", "H 1.61 3.49 0.79", "H 2.38 2.26 -0.17", "H 2.75 2.36 1.56", "C -2.75 -3.01 1.27", "C -0.67 -1.46 2.74", "H -3.45 -2.25 0.91", "H -2.84 -3.07 2.35", "H -3.07 -3.97 0.84", "H -0.67 -3.54 1.14", "H -1.31 -2.72 -0.28", "H 0.04 -0.71 3.11", "H -0.33 -2.44 3.09", "H -1.64 -1.27 3.23", "C 2.13 -2.54 0.18", "H 2.07 -3.76 1.94", "H 1.70 -2.06 2.26", "H 3.37 -2.57 1.98", "H 1.21 -3.03 -0.15", "H 2.96 -3.08 -0.34", "H 4.21 -1.03 0.05", "H 3.19 -0.36 1.35", "H 3.40 0.53 -0.17", "Ir 2.11 -1.10 -2.42", "Ir -4.69 1.25 -2.60", "Ir 3.48 -3.46 -2.60", "Ir -3.32 -1.13 -2.61", "Ir -1.96 -3.46 -2.60", "Ir 3.47 1.27 -2.61", "Ir 0.73 -3.47 -2.61", "Ir -3.32 3.61 -2.60", "Ir -0.59 3.61 -2.60", "Ir 0.76 -0.32 -4.74", "Ir -1.95 -0.31 -4.75", "Ir -0.60 -2.67 -4.79", "Ir 4.84 -1.11 -2.60", "Ir 0.77 1.27 -2.58", "Ir -3.29 2.02 -4.74", "Ir 2.11 3.60 -2.60", "Ir -0.61 2.02 -4.75"]}, "run_times": ["the ground state of a slab in VASP, in PBEsol and then RPBE and then r²SCAN (149 atoms): 11,636 s on 16 vCPUs (AMD EPYC).", "a core hole of a slab in VASP, in PBEsol and then RPBE and then r²SCAN, 9 runs (149 atoms): 5,158 to 10,979 s each on 16 vCPUs (AMD EPYC, Intel Xeon)."]}